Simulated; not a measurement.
{"material": "NiB on ZnO(10-10)", "family": "contacts to zinc oxide and gallium oxide", "design": {"semiconductor": "ZnO", "face": "(10-10)", "contact": "NiB"}, "name": "NiB on ZnO(10-10)", "semiconductor": "ZnO", "semiconductor_face": "(10-10)", "contact": "NiB", "contact_structure": "relaxed from COD 9008947", "contact_space_group": "Cmcm", "spin": "none, so any magnetic order is left out", "terminating_element": null, "segregated_element": null, "method": "Periodic cells of alternating semiconductor and contact, each with two interfaces and its own orientation of the contact, which takes the strain. The learned potential PET-MAD chose each cell's endings and arrangement. Our DFT code then relaxed all but the semiconductor's middle in r²SCAN (PAW, 480 eV). A barrier joins r²SCAN's Fermi level to the bulk's HSE06 band edges through the electrostatic potential in that middle, with spin–orbit coupling in the valence edge. It and the interface energy are means of the cell's two interfaces. The interface energy is against the bulk semiconductor and the strained contact, whose strain energy is the learned potential's, at the chemical potentials given, which are in the middle of any range that is left free, and against the pure element for any added atoms. That with no reservoir has each cell at the potentials that favour it least, of those that the two crystals allow. A relaxation has settled once its forces are under 0.12 eV/Å and the next step promises under 0.03 eV, or once they are under 0.35 eV/Å and two steps have gained under 0.03 eV.", "check_against_measurements": {"summary": "This method failed its comparison with measurements on such contacts. Against published electron barriers of 28 contacts on ZnO and β-Ga₂O₃, it was 0.57 eV off (root mean square), and 0.28 eV too low on average. The difference between two contacts was 0.75 eV off, which is worse than the 0.25 eV of predicting none, as it makes barriers vary with the metal far more than measured ones do. Compounds and interface energies are unchecked. That comparison came before the search was made to favour stoichiometric faces, and a rerun of most of its cases was still worse than predicting none. The calculated gaps of ZnO and β-Ga₂O₃ are only 2.50 and 4.19 eV, against a measured 3.35 (as quoted in Allen's thesis, University of Canterbury, 2008) and 4.88 (as quoted by Mock et al., Physical Review B 96, 245205, 2017), so hole barriers are probably too low. So these values are this method's, and aren't known to be a real contact's.", "properties": {}}, "notes": ["every interface is clean and at 0 K; the search lets the outer 3 to 4 Å of each crystal mix, which for a reactive metal can take up most or all of the contact, as that may be only 11 Å thick", "the search is short and can miss the lowest arrangement, and the barriers have no image lowering or band bending", "the k-mesh is shifted to leave out the zone's centre, so states at a band's very edge aren't sampled; a negative barrier means that the Fermi level lies in the band, and its size is rough", "VASP supplied the band edges' small steps from the k-mesh to the true extrema, and the spin–orbit shift", "in choosing the cells, any more or less O than a stoichiometric face has was priced at whichever end of the semiconductor's range of chemical potentials favours it least"], "caution": "Some of these results are doubtful; see the notes after them.", "electron_barrier_eV": -0.1, "hole_barrier_eV": 2.6, "hse06_band_gap_eV": 2.5, "interface_energy_J_per_m2": 0.85, "interface_energy_with_no_reservoir_J_per_m2": 0.97, "values_are": "means over the cells", "cells_without_a_result": 0, "barrier_standard_error_eV": 0.19, "barrier_standard_error_is": "from the 0.27 eV by which such a contact's cells usually scatter", "chemical_potentials_against_the_elements_eV": {"Zn": -1.64, "O": -1.64, "Ni": -0.25, "B": -0.25}, "cells": [{"contact_face": "(021)", "contact_strains_percent": [1.4, -2.7], "area_angstrom2": 67.7, "formula": "B46Ni50O60Zn60", "electron_barrier_eV": -0.11, "hole_barrier_eV": 2.61, "interface_energy_J_per_m2": 0.89, "k_mesh": [4, 4, 1], "largest_force_eV_per_angstrom": 0.1, "relaxation_settled": true, "thickest_mixed_layer_angstrom": 0.0, "contact_atoms": 96, "contact_atoms_over_3.6_angstrom_from_the_semiconductors": 55, "structure_from_the_learned_potential": {"lattice_angstrom": [[-6.478, 0.0, 0.0], [-3.239, -10.451, 0.0], [1.316, 1.369, 33.143]], "species": ["Ni", "Ni", "Ni", "Ni", "Ni", "B", "B", "B", "B", "B", "B", "B", "B", "B", "B", "Ni", "Ni", "Ni", "Ni", "Ni", "Ni", "Ni", "Ni", "Ni", "Ni", "B", "B", "B", "Zn", "Zn", "Zn", "Zn", "O", "O", "O", "O", "O", "O", "O", "O", "Zn", "Zn", "Zn", "Zn", "Zn", "Zn", "Zn", "O", "Zn", "O", "O", "O", "O", "O", "O", "O", "Zn", "Zn", "Zn", "Zn", "Zn", "O", "Zn", "O", "Zn", "O", "Zn", "O", "Zn", "O", "Zn", "O", "Zn", "O", "Zn", "O", "Zn", "O", "Zn", "O", "Zn", "O", "Zn", "O", "Zn", "O", "Zn", "O", "Zn", "O", "Zn", "O", "Zn", "O", "Zn", "O", "Zn", "O", "Zn", "O", "Zn", "O", "Zn", "O", "Zn", "O", "Zn", "O", "Zn", "O", "Zn", "O", "Zn", "O", "Zn", "O", "Zn", "O", "Zn", "O", "Zn", "O", "Zn", "O", "O", "O", "Zn", "Zn", "O", "Zn", "Zn", "O", "Zn", "Zn", "Zn", "O", "Zn", "O", "O", "O", "O", "O", "O", "O", "Zn", "Zn", "Zn", "Zn", "B", "B", "B", "Ni", "Ni", "Ni", "Ni", "Ni", "Ni", "Ni", "Ni", "Ni", "Ni", "B", "B", "B", "B", "B", "B", "B", "B", "B", "B", "Ni", "Ni", "Ni", "Ni", "Ni", "Ni", "Ni", "Ni", "Ni", "Ni", "B", "B", "B", "B", "B", "B", "B", "B", "B", "B", "Ni", "Ni", "Ni", "Ni", "Ni", "Ni", "Ni", "Ni", "Ni", "Ni", "B", "B", "B", "B", "B", "B", "B", "B", "B", "B", "Ni", "Ni", "Ni", "Ni", "Ni"], "cartesian_positions_angstrom": [[-4.464, -1.592, -14.884], [-5.096, -7.879, -14.815], [-7.079, -5.766, -14.812], [-2.555, -3.7, -14.811], [-3.145, -9.973, -14.803], [-5.141, -9.81, -13.987], [-4.549, -3.549, -13.999], [-6.474, -1.447, -13.993], [-7.134, -7.704, -13.878], [-2.562, -5.679, -13.869], [-3.21, -0.487, -13.419], [-1.33, -2.589, -13.391], [-5.833, -4.676, -13.358], [-8.344, -8.907, -13.222], [-3.888, -6.822, -13.185], [-5.847, -6.542, -12.808], [-3.334, -2.36, -12.778], [-5.098, -0.4, -12.76], [-7.77, -4.468, -12.752], [-3.819, -8.784, -12.706], [-3.902, -4.859, -12.63], [-1.34, -0.734, -12.643], [-5.868, -2.798, -12.621], [-6.332, -9.032, -12.538], [-8.449, -7.014, -12.432], [-1.617, -2.722, -11.626], [-4.921, -7.667, -11.506], [-4.676, -1.822, -11.342], [-8.107, -9.934, -10.551], [-4.863, -10.022, -10.529], [-4.946, -5.155, -10.466], [-1.698, -5.253, -10.464], [-8.162, -7.254, -10.322], [-1.572, -2.372, -10.308], [-4.854, -7.3, -10.187], [-4.758, -1.939, -10.02], [-6.482, -9.775, -9.393], [-3.245, -9.804, -9.393], [-6.505, -4.716, -9.38], [-3.314, -4.72, -9.365], [-6.618, -7.796, -9.277], [-6.428, -2.766, -9.239], [-3.164, -7.83, -9.226], [-3.163, -2.796, -9.182], [-3.242, -0.008, -7.535], [-6.475, -0.016, -7.528], [-6.485, -5.25, -7.456], [-6.468, -2.005, -7.48], [-3.256, -5.258, -7.444], [-3.206, -1.993, -7.45], [-6.49, -7.226, -7.445], [-3.247, -7.229, -7.41], [-8.097, -9.852, -6.576], [-4.858, -9.857, -6.578], [-1.628, -4.599, -6.556], [-4.872, -4.591, -6.549], [-4.843, -2.61, -6.507], [-4.876, -7.883, -6.506], [-1.594, -2.619, -6.49], [-8.099, -7.878, -6.487], [-1.62, -5.217, -4.66], [-8.096, -7.196, -4.665], [-4.859, -5.221, -4.659], [-4.86, -7.202, -4.675], [-8.097, -10.44, -4.67], [-4.857, -1.97, -4.672], [-4.859, -10.437, -4.674], [-1.617, -1.968, -4.664], [-3.239, -7.831, -3.74], [-3.239, -9.811, -3.74], [-6.478, -7.831, -3.74], [-6.478, -9.811, -3.74], [-6.478, -2.605, -3.74], [-6.478, -4.585, -3.74], [-3.239, -2.605, -3.74], [-3.239, -4.585, -3.74], [-6.478, -5.218, -1.87], [-6.478, -7.198, -1.87], [-3.239, -5.218, -1.87], [-3.239, -7.198, -1.87], [-6.478, -10.444, -1.87], [-3.239, -1.973, -1.87], [-3.239, -10.444, -1.87], [-6.478, -1.973, -1.87], [-8.097, -7.831, -0.935], [-8.097, -9.811, -0.935], [-4.858, -7.831, -0.935], [-4.858, -9.811, -0.935], [-4.858, -2.605, -0.935], [-4.858, -4.585, -0.935], [-1.619, -2.605, -0.935], [-1.619, -4.585, -0.935], [-4.858, -5.218, 0.935], [-4.858, -7.198, 0.935], [-1.619, -5.218, 0.935], [-8.097, -7.198, 0.935], [-4.858, -10.444, 0.935], [-1.619, -1.973, 0.935], [-8.097, -10.444, 0.935], [-4.858, -1.973, 0.935], [-6.478, -7.831, 1.87], [-6.478, -9.811, 1.87], [-3.239, -7.831, 1.87], [-3.239, -9.811, 1.87], [-3.239, -2.605, 1.87], [-3.239, -4.585, 1.87], [-6.478, -2.605, 1.87], [-6.478, -4.585, 1.87], [-3.239, -5.218, 3.74], [-3.239, -7.198, 3.74], [-6.478, -5.218, 3.74], [-6.478, -7.198, 3.74], [-3.239, -10.444, 3.74], [-6.478, -1.973, 3.74], [-6.478, -10.444, 3.74], [-3.239, -1.973, 3.74], [-4.852, -7.834, 4.639], [-4.855, -9.824, 4.7], [-8.103, -7.865, 4.592], [-8.094, -9.838, 4.723], [-1.623, -2.6, 4.644], [-1.612, -4.575, 4.697], [-4.856, -2.64, 4.612], [-4.855, -4.62, 4.741], [-8.165, -7.191, 6.416], [-4.896, -1.948, 6.458], [-4.835, -10.427, 6.558], [-8.065, -5.242, 6.544], [-4.882, -7.249, 6.524], [-4.811, -5.275, 6.62], [-8.089, -10.426, 6.608], [-1.627, -1.965, 6.555], [-6.479, -2.715, 7.273], [-6.527, -7.893, 7.291], [-3.292, -2.534, 7.385], [-3.181, -4.495, 7.502], [-3.202, -7.793, 7.495], [-6.43, -9.874, 7.582], [-6.454, -4.687, 7.586], [-3.244, -9.789, 7.584], [-7.636, -7.663, 8.899], [-3.915, -6.761, 9.059], [-3.8, -1.778, 9.201], [-6.129, -2.48, 9.202], [-2.877, -4.765, 9.383], [-3.517, -10.226, 9.445], [-6.29, -10.312, 9.53], [-6.412, -4.662, 9.558], [-5.074, -1.816, 9.724], [-7.332, -7.738, 10.131], [-4.054, -6.76, 10.355], [-3.425, -2.446, 11.292], [-5.347, -0.358, 11.307], [-6.109, -6.595, 11.331], [-4.13, -8.706, 11.34], [-1.574, -4.507, 11.367], [-1.536, -0.679, 11.501], [-4.214, -4.921, 11.498], [-6.068, -2.762, 11.516], [-6.76, -9.022, 11.55], [-2.18, -7.022, 11.602], [-6.121, -4.68, 12.079], [-1.537, -2.59, 12.082], [-3.445, -0.518, 12.092], [-4.155, -6.828, 12.122], [-8.691, -8.91, 12.133], [-2.902, -3.76, 12.69], [-4.766, -1.709, 12.696], [-3.488, -10.067, 12.716], [-5.443, -7.956, 12.743], [-7.407, -5.844, 12.753], [-4.879, -3.636, 13.565], [-6.808, -1.534, 13.559], [-2.937, -5.704, 13.589], [-5.506, -9.892, 13.579], [-7.451, -7.807, 13.646], [-2.886, -1.901, 13.708], [-5.502, -6.082, 13.73], [-8.067, -10.276, 13.701], [-7.466, -3.971, 13.724], [-3.542, -8.182, 13.754], [-3.611, -10.131, 14.524], [-2.99, -3.847, 14.521], [-5.555, -8.029, 14.548], [-4.911, -1.776, 14.51], [-7.51, -5.934, 14.55], [-1.667, -0.841, 15.045], [-4.273, -5.011, 15.064], [-6.847, -9.193, 15.067], [-6.221, -2.926, 15.052], [-2.323, -7.094, 15.08], [-8.866, -9.061, 15.851], [-1.764, -2.804, 15.857], [-4.345, -6.962, 15.86], [-3.698, -0.704, 15.825], [-6.293, -4.879, 15.861], [-4.339, -3.16, 16.045], [-6.909, -7.327, 16.093], [-6.262, -1.072, 16.027], [-2.378, -5.253, 16.069], [-4.964, -9.422, 16.044], [-1.807, -0.949, 16.822], [-4.407, -5.117, 16.856], [-6.983, -9.289, 16.837], [-6.368, -3.031, 16.844], [-2.441, -7.198, 16.867], [-3.114, -2.103, 17.351], [-5.697, -6.267, 17.422], [-8.282, -10.455, 17.349], [-7.648, -4.208, 17.417], [-3.736, -8.356, 17.365], [-3.822, -10.315, 18.121], [-3.161, -4.062, 18.159], [-5.753, -8.21, 18.206], [-5.137, -1.95, 18.148], [-7.708, -6.151, 18.269]]}, "structure_relaxed_in_r2scan": {"lattice_angstrom": [[-6.478, 0.0, 0.0], [-3.239, -10.451, 0.0], [1.318, 1.385, 33.132]], "species": ["Ni", "Ni", "Ni", "Ni", "Ni", "B", "B", "B", "B", "B", "B", "B", "B", "B", "B", "Ni", "Ni", "Ni", "Ni", "Ni", "Ni", "Ni", "Ni", "Ni", "Ni", "B", "B", "B", "Zn", "Zn", "Zn", "Zn", "O", "O", "O", "O", "O", "O", "O", "O", "Zn", "Zn", "Zn", "Zn", "Zn", "Zn", "Zn", "O", "Zn", "O", "O", "O", "O", "O", "O", "O", "Zn", "Zn", "Zn", "Zn", "Zn", "O", "Zn", "O", "Zn", "O", "Zn", "O", "Zn", "O", "Zn", "O", "Zn", "O", "Zn", "O", "Zn", "O", "Zn", "O", "Zn", "O", "Zn", "O", "Zn", "O", "Zn", "O", "Zn", "O", "Zn", "O", "Zn", "O", "Zn", "O", "Zn", "O", "Zn", "O", "Zn", "O", "Zn", "O", "Zn", "O", "Zn", "O", "Zn", "O", "Zn", "O", "Zn", "O", "Zn", "O", "Zn", "O", "Zn", "O", "Zn", "O", "Zn", "O", "O", "O", "Zn", "Zn", "O", "Zn", "Zn", "O", "Zn", "Zn", "Zn", "O", "Zn", "O", "O", "O", "O", "O", "O", "O", "Zn", "Zn", "Zn", "Zn", "B", "B", "B", "Ni", "Ni", "Ni", "Ni", "Ni", "Ni", "Ni", "Ni", "Ni", "Ni", "B", "B", "B", "B", "B", "B", "B", "B", "B", "B", "Ni", "Ni", "Ni", "Ni", "Ni", "Ni", "Ni", "Ni", "Ni", "Ni", "B", "B", "B", "B", "B", "B", "B", "B", "B", "B", "Ni", "Ni", "Ni", "Ni", "Ni", "Ni", "Ni", "Ni", "Ni", "Ni", "B", "B", "B", "B", "B", "B", "B", "B", "B", "B", "Ni", "Ni", "Ni", "Ni", "Ni"], "cartesian_positions_angstrom": [[-4.444, -1.589, -14.883], [-5.074, -7.874, -14.797], [-7.074, -5.761, -14.804], [-2.558, -3.69, -14.8], [-3.132, -9.982, -14.802], [-5.129, -9.816, -13.997], [-4.55, -3.536, -14.003], [-6.471, -1.444, -13.991], [-7.134, -7.698, -13.863], [-2.565, -5.686, -13.87], [-3.204, -0.483, -13.425], [-1.332, -2.594, -13.378], [-5.836, -4.667, -13.372], [-8.324, -8.882, -13.174], [-3.922, -6.839, -13.146], [-5.894, -6.521, -12.792], [-3.342, -2.354, -12.776], [-5.11, -0.397, -12.754], [-7.778, -4.474, -12.743], [-3.815, -8.822, -12.716], [-3.926, -4.868, -12.623], [-1.357, -0.755, -12.626], [-5.861, -2.798, -12.607], [-6.306, -9.052, -12.531], [-8.5, -6.982, -12.422], [-1.628, -2.722, -11.626], [-4.857, -7.618, -11.559], [-4.734, -1.787, -11.34], [-8.096, -9.782, -10.626], [-4.85, -9.989, -10.547], [-4.962, -5.152, -10.49], [-1.712, -5.276, -10.484], [-8.146, -7.26, -10.226], [-1.58, -2.341, -10.303], [-4.833, -7.293, -10.201], [-4.769, -1.916, -10.014], [-6.464, -9.756, -9.403], [-3.235, -9.792, -9.408], [-6.515, -4.71, -9.376], [-3.324, -4.713, -9.362], [-6.563, -7.772, -9.276], [-6.431, -2.759, -9.273], [-3.185, -7.816, -9.204], [-3.174, -2.784, -9.217], [-3.239, -0.005, -7.574], [-6.468, -0.017, -7.567], [-6.485, -5.242, -7.474], [-6.471, -2.006, -7.488], [-3.259, -5.249, -7.466], [-3.208, -1.992, -7.457], [-6.476, -7.215, -7.416], [-3.25, -7.218, -7.372], [-8.093, -9.856, -6.577], [-4.852, -9.864, -6.579], [-1.63, -4.594, -6.55], [-4.873, -4.582, -6.541], [-4.845, -2.603, -6.524], [-4.874, -7.893, -6.499], [-1.597, -2.614, -6.505], [-8.092, -7.879, -6.498], [-1.62, -5.219, -4.674], [-8.096, -7.199, -4.656], [-4.859, -5.221, -4.673], [-4.86, -7.201, -4.658], [-8.097, -10.44, -4.687], [-4.858, -1.971, -4.669], [-4.858, -10.44, -4.688], [-1.617, -1.97, -4.66], [-3.239, -7.831, -3.74], [-3.239, -9.811, -3.74], [-6.478, -7.831, -3.74], [-6.478, -9.811, -3.74], [-6.478, -2.605, -3.74], [-6.478, -4.585, -3.74], [-3.239, -2.605, -3.74], [-3.239, -4.585, -3.74], [-6.478, -5.218, -1.87], [-6.478, -7.198, -1.87], [-3.239, -5.218, -1.87], [-3.239, -7.198, -1.87], [-6.478, -10.444, -1.87], [-3.239, -1.973, -1.87], [-3.239, -10.444, -1.87], [-6.478, -1.973, -1.87], [-8.097, -7.831, -0.935], [-8.097, -9.811, -0.935], [-4.858, -7.831, -0.935], [-4.858, -9.811, -0.935], [-4.858, -2.605, -0.935], [-4.858, -4.585, -0.935], [-1.619, -2.605, -0.935], [-1.619, -4.585, -0.935], [-4.858, -5.218, 0.935], [-4.858, -7.198, 0.935], [-1.619, -5.218, 0.935], [-8.097, -7.198, 0.935], [-4.858, -10.444, 0.935], [-1.619, -1.973, 0.935], [-8.097, -10.444, 0.935], [-4.858, -1.973, 0.935], [-6.478, -7.831, 1.87], [-6.478, -9.811, 1.87], [-3.239, -7.831, 1.87], [-3.239, -9.811, 1.87], [-3.239, -2.605, 1.87], [-3.239, -4.585, 1.87], [-6.478, -2.605, 1.87], [-6.478, -4.585, 1.87], [-3.239, -5.218, 3.74], [-3.239, -7.198, 3.74], [-6.478, -5.218, 3.74], [-6.478, -7.198, 3.74], [-3.239, -10.444, 3.74], [-6.478, -1.973, 3.74], [-6.478, -10.444, 3.74], [-3.239, -1.973, 3.74], [-4.852, -7.832, 4.663], [-4.856, -9.823, 4.692], [-8.104, -7.864, 4.613], [-8.094, -9.835, 4.713], [-1.626, -2.603, 4.658], [-1.611, -4.577, 4.69], [-4.854, -2.646, 4.618], [-4.854, -4.624, 4.73], [-8.158, -7.194, 6.422], [-4.88, -1.932, 6.431], [-4.842, -10.415, 6.574], [-8.058, -5.245, 6.564], [-4.872, -7.255, 6.532], [-4.801, -5.283, 6.64], [-8.084, -10.418, 6.626], [-1.631, -1.956, 6.54], [-6.468, -2.697, 7.254], [-6.508, -7.878, 7.344], [-3.292, -2.53, 7.408], [-3.175, -4.492, 7.494], [-3.176, -7.798, 7.558], [-6.433, -9.865, 7.596], [-6.44, -4.671, 7.578], [-3.245, -9.795, 7.589], [-7.645, -7.639, 8.906], [-3.924, -6.743, 9.052], [-3.807, -1.798, 9.194], [-6.147, -2.386, 9.148], [-2.924, -4.731, 9.405], [-3.553, -10.304, 9.441], [-6.331, -10.339, 9.584], [-6.417, -4.569, 9.57], [-5.092, -1.741, 9.711], [-7.39, -7.746, 10.158], [-4.003, -6.763, 10.37], [-3.371, -2.481, 11.256], [-5.366, -0.349, 11.291], [-6.116, -6.588, 11.304], [-4.112, -8.702, 11.326], [-1.574, -4.513, 11.359], [-1.537, -0.682, 11.51], [-4.217, -4.934, 11.501], [-6.054, -2.789, 11.535], [-6.774, -9.014, 11.554], [-2.185, -7.04, 11.623], [-6.134, -4.696, 12.094], [-1.52, -2.597, 12.08], [-3.462, -0.534, 12.046], [-4.166, -6.835, 12.116], [-8.702, -8.93, 12.148], [-2.912, -3.769, 12.7], [-4.761, -1.725, 12.684], [-3.496, -10.072, 12.73], [-5.458, -7.963, 12.728], [-7.406, -5.855, 12.765], [-4.881, -3.649, 13.56], [-6.819, -1.535, 13.554], [-2.943, -5.711, 13.584], [-5.52, -9.89, 13.571], [-7.46, -7.821, 13.657], [-2.875, -1.895, 13.686], [-5.492, -6.092, 13.711], [-8.049, -10.286, 13.681], [-7.456, -3.96, 13.708], [-3.539, -8.172, 13.74], [-3.619, -10.135, 14.523], [-2.998, -3.85, 14.517], [-5.56, -8.038, 14.538], [-4.915, -1.791, 14.494], [-7.513, -5.944, 14.542], [-1.669, -0.836, 15.039], [-4.269, -5.008, 15.063], [-6.84, -9.2, 15.063], [-6.215, -2.922, 15.051], [-2.321, -7.087, 15.078], [-8.873, -9.062, 15.824], [-1.775, -2.798, 15.837], [-4.347, -6.965, 15.847], [-3.708, -0.711, 15.808], [-6.297, -4.877, 15.84], [-4.332, -3.156, 16.073], [-6.896, -7.328, 16.102], [-6.252, -1.063, 16.035], [-2.374, -5.24, 16.084], [-4.952, -9.409, 16.052], [-1.805, -0.938, 16.813], [-4.41, -5.113, 16.859], [-6.986, -9.286, 16.831], [-6.372, -3.024, 16.841], [-2.436, -7.19, 16.867], [-3.107, -2.082, 17.345], [-5.684, -6.247, 17.437], [-8.272, -10.442, 17.344], [-7.64, -4.189, 17.42], [-3.723, -8.337, 17.358], [-3.818, -10.311, 18.123], [-3.171, -4.049, 18.175], [-5.759, -8.197, 18.212], [-5.152, -1.94, 18.17], [-7.697, -6.149, 18.249]]}}, {"contact_face": "(021)", "contact_strains_percent": [-1.2, -6.3], "area_angstrom2": 50.8, "formula": "B37Ni40O51Zn51", "electron_barrier_eV": -0.09, "hole_barrier_eV": 2.59, "interface_energy_J_per_m2": 0.81, "rough_electron_barriers_at_the_semiconductors_upper_and_lower_faces_from_the_field_in_its_middle_eV": [0.06, -0.24], "k_mesh": [4, 4, 1], "largest_force_eV_per_angstrom": 0.059, "relaxation_settled": true, "thickest_mixed_layer_angstrom": 0.0, "contact_atoms": 77, "contact_atoms_over_3.6_angstrom_from_the_semiconductors": 50, "structure_from_the_learned_potential": {"lattice_angstrom": [[3.239, 5.226, 0.0], [-6.478, 5.226, 0.0], [-0.358, 2.516, 36.453]], "species": ["Ni", "Ni", "Ni", "Ni", "B", "B", "B", "B", "B", "B", "B", "B", "Ni", "Ni", "Ni", "Ni", "Ni", "Ni", "Ni", "Ni", "B", "B", "B", "Zn", "Zn", "Zn", "O", "O", "O", "O", "O", "O", "Zn", "Zn", "Zn", "Zn", "Zn", "Zn", "O", "O", "O", "O", "O", "O", "Zn", "Zn", "Zn", "Zn", "O", "Zn", "O", "Zn", "O", "Zn", "O", "Zn", "O", "Zn", "O", "Zn", "O", "Zn", "O", "Zn", "O", "Zn", "O", "Zn", "O", "Zn", "O", "Zn", "O", "Zn", "O", "Zn", "O", "Zn", "O", "Zn", "O", "Zn", "O", "Zn", "O", "Zn", "O", "Zn", "O", "Zn", "O", "Zn", "O", "Zn", "O", "Zn", "Zn", "O", "Zn", "O", "O", "Zn", "Zn", "Zn", "O", "O", "O", "O", "O", "Zn", "O", "Zn", "Zn", "Zn", "Zn", "Zn", "O", "O", "O", "O", "O", "O", "Zn", "Zn", "Zn", "B", "B", "Ni", "Ni", "Ni", "Ni", "Ni", "Ni", "Ni", "Ni", "B", "B", "B", "B", "B", "B", "B", "B", "Ni", "Ni", "Ni", "Ni", "Ni", "Ni", "Ni", "Ni", "B", "B", "B", "B", "B", "B", "B", "B", "Ni", "Ni", "Ni", "Ni", "Ni", "Ni", "Ni", "Ni", "B", "B", "B", "B", "B", "B", "B", "B", "Ni", "Ni", "Ni", "Ni"], "cartesian_positions_angstrom": [[-1.597, 7.752, -15.01], [-5.656, 5.191, -14.98], [0.028, 2.558, -14.955], [-0.797, 5.16, -14.91], [-1.675, 3.466, -14.165], [-3.297, 8.715, -14.14], [-0.852, 0.882, -14.12], [-2.482, 6.081, -14.078], [-3.335, 2.958, -13.581], [0.701, 5.617, -13.501], [1.535, 2.999, -13.487], [-4.1, 5.625, -13.471], [-1.71, 9.172, -12.931], [-0.97, 6.598, -12.766], [0.764, 1.322, -12.772], [2.3, 4.667, -12.707], [-0.111, 3.923, -12.72], [-1.751, 2.046, -12.699], [-2.505, 4.548, -12.666], [-3.326, 7.325, -12.602], [1.425, 2.993, -11.633], [-1.711, 7.939, -11.422], [-1.431, 3.342, -11.271], [-4.892, 5.307, -10.688], [1.603, 5.536, -10.574], [-1.61, 5.565, -10.545], [1.54, 3.141, -10.261], [-1.627, 8.314, -10.12], [-1.524, 3.295, -9.938], [-3.313, 5.761, -9.457], [0.02, 0.512, -9.433], [0.033, 5.856, -9.403], [-3.357, 7.698, -9.238], [0.037, 7.772, -9.154], [0.081, 2.414, -9.12], [-3.251, 5.214, -7.53], [-3.24, 10.395, -7.513], [0.003, 5.196, -7.516], [-3.257, 8.418, -7.469], [0.023, 3.223, -7.402], [-3.24, 3.242, -7.39], [-1.624, 5.832, -6.594], [1.626, 5.835, -6.584], [-4.869, 5.822, -6.576], [-1.634, 7.808, -6.496], [-1.612, 2.586, -6.475], [-4.847, 7.794, -6.46], [-1.62, 5.242, -4.676], [-1.618, 3.262, -4.659], [-4.858, 5.229, -4.665], [-1.623, 8.475, -4.673], [1.619, 5.243, -4.671], [1.622, 3.262, -4.658], [-3.239, 2.62, -3.74], [0.0, 5.866, -3.74], [-3.239, 7.846, -3.74], [-3.239, 5.866, -3.74], [0.0, 2.62, -3.74], [0.0, 0.64, -3.74], [0.0, 5.233, -1.87], [0.0, 3.253, -1.87], [-3.239, 5.233, -1.87], [-3.239, 3.253, -1.87], [0.0, 0.008, -1.87], [-3.239, 8.479, -1.87], [-1.619, 2.62, -0.935], [1.619, 5.866, -0.935], [-1.619, 7.846, -0.935], [-1.619, 5.866, -0.935], [1.619, 2.62, -0.935], [-4.858, 5.866, -0.935], [1.619, 5.233, 0.935], [1.619, 3.253, 0.935], [-1.619, 5.233, 0.935], [-1.619, 3.253, 0.935], [-4.858, 5.233, 0.935], [-1.619, 8.479, 0.935], [0.0, 2.62, 1.87], [0.0, 0.64, 1.87], [-3.239, 2.62, 1.87], [0.0, 5.866, 1.87], [-3.239, 7.846, 1.87], [-3.239, 5.866, 1.87], [0.0, 0.008, 3.74], [-3.239, 8.479, 3.74], [0.0, 5.233, 3.74], [0.0, 3.253, 3.74], [-3.239, 5.233, 3.74], [-3.239, 3.253, 3.74], [1.62, 2.612, 4.647], [-4.858, 5.857, 4.7], [-1.62, 2.609, 4.634], [1.621, 5.855, 4.689], [-1.62, 7.84, 4.641], [-1.622, 5.86, 4.69], [1.624, 5.213, 6.542], [-1.637, 5.226, 6.55], [-1.616, 3.25, 6.502], [-4.855, 5.228, 6.565], [-1.619, 8.476, 6.515], [1.625, 3.233, 6.533], [-0.014, 2.588, 7.392], [0.006, 7.829, 7.391], [-3.221, 7.819, 7.409], [-0.001, 5.848, 7.485], [-0.006, 0.609, 7.535], [-3.243, 5.844, 7.552], [-3.207, 3.25, 9.245], [-0.013, 3.24, 9.272], [0.004, 5.215, 9.329], [-3.215, 8.438, 9.307], [-3.273, 10.411, 9.393], [-3.236, 5.21, 9.43], [-4.867, 7.702, 10.018], [-1.575, 7.854, 10.163], [-1.61, 2.61, 10.169], [1.592, 5.872, 10.351], [-1.584, 5.886, 10.35], [-4.9, 5.786, 10.408], [1.558, 3.294, 11.783], [-1.116, 8.658, 11.928], [-1.919, 3.395, 11.985], [-1.283, 5.513, 12.236], [1.388, 5.406, 12.237], [-5.035, 5.358, 12.357], [-3.159, 3.338, 12.555], [-4.717, 8.042, 12.966], [-1.582, 3.314, 14.173], [0.051, 6.586, 14.22], [-0.66, 0.678, 14.217], [-3.186, 8.525, 14.268], [-2.398, 5.895, 14.288], [-4.796, 6.686, 14.35], [0.881, 4.043, 14.447], [-3.962, 3.941, 14.45], [-5.588, 4.958, 15.035], [-1.558, 7.51, 15.053], [-0.782, 4.973, 15.046], [0.017, 2.375, 15.028], [-1.628, 1.858, 15.569], [-2.416, 4.427, 15.656], [2.454, 4.487, 15.662], [-3.219, 7.091, 15.678], [-4.106, 5.416, 16.493], [0.747, 5.432, 16.501], [-3.286, 2.725, 16.514], [1.57, 2.79, 16.547], [-1.667, 6.094, 16.737], [-2.45, 8.731, 16.715], [-0.039, 0.916, 16.681], [-0.837, 3.505, 16.696], [-1.72, 1.823, 17.513], [-2.55, 4.403, 17.514], [-3.35, 7.052, 17.538], [2.318, 4.452, 17.52], [-0.116, 6.55, 18.078], [-4.167, 3.94, 18.069], [-4.978, 6.56, 18.075], [0.691, 3.961, 18.072], [-0.2, 2.264, 18.867], [-1.014, 4.867, 18.882], [-1.823, 7.482, 18.882], [-5.871, 4.877, 18.871], [-3.428, 5.588, 19.111], [-4.235, 8.213, 19.124], [1.436, 5.597, 19.122], [-2.613, 2.974, 19.114], [-0.271, 6.521, 19.927], [-4.321, 3.887, 19.916], [-5.133, 6.521, 19.913], [0.542, 3.912, 19.92], [-1.893, 6.038, 20.461], [-2.708, 8.627, 20.475], [-0.28, 0.811, 20.468], [-1.084, 3.425, 20.462], [-1.984, 1.748, 21.285], [-2.783, 4.333, 21.273], [-3.607, 6.961, 21.294], [2.083, 4.345, 21.314]]}, "structure_relaxed_in_r2scan": {"lattice_angstrom": [[3.239, 5.226, 0.0], [-6.478, 5.226, 0.0], [-0.375, 2.525, 36.437]], "species": ["Ni", "Ni", "Ni", "Ni", "B", "B", "B", "B", "B", "B", "B", "B", "Ni", "Ni", "Ni", "Ni", "Ni", "Ni", "Ni", "Ni", "B", "B", "B", "Zn", "Zn", "Zn", "O", "O", "O", "O", "O", "O", "Zn", "Zn", "Zn", "Zn", "Zn", "Zn", "O", "O", "O", "O", "O", "O", "Zn", "Zn", "Zn", "Zn", "O", "Zn", "O", "Zn", "O", "Zn", "O", "Zn", "O", "Zn", "O", "Zn", "O", "Zn", "O", "Zn", "O", "Zn", "O", "Zn", "O", "Zn", "O", "Zn", "O", "Zn", "O", "Zn", "O", "Zn", "O", "Zn", "O", "Zn", "O", "Zn", "O", "Zn", "O", "Zn", "O", "Zn", "O", "Zn", "O", "Zn", "O", "Zn", "Zn", "O", "Zn", "O", "O", "Zn", "Zn", "Zn", "O", "O", "O", "O", "O", "Zn", "O", "Zn", "Zn", "Zn", "Zn", "Zn", "O", "O", "O", "O", "O", "O", "Zn", "Zn", "Zn", "B", "B", "Ni", "Ni", "Ni", "Ni", "Ni", "Ni", "Ni", "Ni", "B", "B", "B", "B", "B", "B", "B", "B", "Ni", "Ni", "Ni", "Ni", "Ni", "Ni", "Ni", "Ni", "B", "B", "B", "B", "B", "B", "B", "B", "Ni", "Ni", "Ni", "Ni", "Ni", "Ni", "Ni", "Ni", "B", "B", "B", "B", "B", "B", "B", "B", "Ni", "Ni", "Ni", "Ni"], "cartesian_positions_angstrom": [[-1.582, 7.764, -14.986], [-5.636, 5.189, -14.972], [0.052, 2.568, -14.945], [-0.785, 5.171, -14.881], [-1.655, 3.468, -14.167], [-3.281, 8.718, -14.138], [-0.842, 0.9, -14.098], [-2.469, 6.085, -14.079], [-3.326, 2.969, -13.596], [0.704, 5.627, -13.486], [1.555, 3.01, -13.504], [-4.086, 5.62, -13.486], [-1.726, 9.18, -12.909], [-0.986, 6.616, -12.756], [0.766, 1.336, -12.784], [2.289, 4.668, -12.676], [-0.106, 3.918, -12.725], [-1.779, 2.056, -12.65], [-2.513, 4.534, -12.632], [-3.345, 7.311, -12.564], [1.434, 2.999, -11.631], [-1.723, 7.958, -11.422], [-1.408, 3.376, -11.276], [-4.903, 5.356, -10.75], [1.585, 5.526, -10.581], [-1.616, 5.605, -10.562], [1.535, 3.186, -10.234], [-1.628, 8.321, -10.106], [-1.52, 3.335, -9.936], [-3.321, 5.78, -9.458], [0.012, 0.524, -9.421], [0.024, 5.871, -9.394], [-3.36, 7.725, -9.269], [0.043, 7.798, -9.182], [0.078, 2.426, -9.146], [-3.255, 5.219, -7.56], [-3.24, 10.392, -7.537], [0.004, 5.195, -7.537], [-3.26, 8.414, -7.464], [0.021, 3.222, -7.396], [-3.239, 3.245, -7.39], [-1.626, 5.83, -6.593], [1.625, 5.834, -6.578], [-4.87, 5.819, -6.57], [-1.633, 7.806, -6.512], [-1.613, 2.586, -6.486], [-4.849, 7.791, -6.469], [-1.62, 5.241, -4.694], [-1.618, 3.259, -4.653], [-4.857, 5.225, -4.679], [-1.623, 8.47, -4.669], [1.619, 5.24, -4.685], [1.622, 3.26, -4.65], [-3.239, 2.62, -3.74], [0.0, 5.866, -3.74], [-3.239, 7.846, -3.74], [-3.239, 5.866, -3.74], [0.0, 2.62, -3.74], [0.0, 0.64, -3.74], [0.0, 5.233, -1.87], [0.0, 3.253, -1.87], [-3.239, 5.233, -1.87], [-3.239, 3.253, -1.87], [0.0, 0.008, -1.87], [-3.239, 8.479, -1.87], [-1.619, 2.62, -0.935], [1.619, 5.866, -0.935], [-1.619, 7.846, -0.935], [-1.619, 5.866, -0.935], [1.619, 2.62, -0.935], [-4.858, 5.866, -0.935], [1.619, 5.233, 0.935], [1.619, 3.253, 0.935], [-1.619, 5.233, 0.935], [-1.619, 3.253, 0.935], [-4.858, 5.233, 0.935], [-1.619, 8.479, 0.935], [0.0, 2.62, 1.87], [0.0, 0.64, 1.87], [-3.239, 2.62, 1.87], [0.0, 5.866, 1.87], [-3.239, 7.846, 1.87], [-3.239, 5.866, 1.87], [0.0, 0.008, 3.74], [-3.239, 8.479, 3.74], [0.0, 5.233, 3.74], [0.0, 3.253, 3.74], [-3.239, 5.233, 3.74], [-3.239, 3.253, 3.74], [1.621, 2.61, 4.662], [-4.858, 5.856, 4.692], [-1.619, 2.607, 4.646], [1.621, 5.853, 4.681], [-1.62, 7.837, 4.654], [-1.622, 5.858, 4.682], [1.624, 5.211, 6.552], [-1.641, 5.224, 6.561], [-1.617, 3.247, 6.498], [-4.854, 5.227, 6.575], [-1.623, 8.474, 6.51], [1.624, 3.231, 6.532], [-0.018, 2.591, 7.418], [0.004, 7.829, 7.409], [-3.221, 7.819, 7.437], [-0.002, 5.848, 7.472], [-0.007, 0.611, 7.522], [-3.245, 5.845, 7.544], [-3.214, 3.256, 9.238], [-0.019, 3.251, 9.272], [-0.004, 5.228, 9.345], [-3.218, 8.445, 9.308], [-3.271, 10.417, 9.411], [-3.245, 5.21, 9.46], [-4.874, 7.713, 10.054], [-1.578, 7.865, 10.206], [-1.619, 2.623, 10.205], [1.593, 5.883, 10.326], [-1.593, 5.897, 10.334], [-4.906, 5.799, 10.401], [1.561, 3.324, 11.793], [-1.113, 8.695, 11.93], [-1.921, 3.46, 11.967], [-1.274, 5.515, 12.248], [1.395, 5.437, 12.244], [-5.082, 5.361, 12.403], [-3.151, 3.367, 12.57], [-4.703, 8.052, 12.978], [-1.563, 3.303, 14.17], [0.057, 6.56, 14.194], [-0.62, 0.664, 14.199], [-3.176, 8.535, 14.255], [-2.388, 5.892, 14.293], [-4.776, 6.698, 14.355], [0.884, 4.013, 14.458], [-3.953, 3.948, 14.436], [-5.579, 4.96, 15.055], [-1.553, 7.502, 15.049], [-0.777, 4.964, 15.036], [0.016, 2.356, 15.044], [-1.627, 1.826, 15.56], [-2.418, 4.41, 15.658], [2.447, 4.489, 15.674], [-3.222, 7.093, 15.671], [-4.101, 5.407, 16.484], [0.737, 5.419, 16.494], [-3.278, 2.706, 16.488], [1.575, 2.782, 16.545], [-1.666, 6.09, 16.722], [-2.44, 8.733, 16.694], [-0.029, 0.914, 16.675], [-0.833, 3.491, 16.691], [-1.725, 1.809, 17.514], [-2.555, 4.387, 17.505], [-3.351, 7.047, 17.532], [2.307, 4.45, 17.518], [-0.113, 6.556, 18.082], [-4.167, 3.939, 18.058], [-4.976, 6.563, 18.073], [0.691, 3.966, 18.068], [-0.21, 2.257, 18.852], [-1.021, 4.87, 18.843], [-1.828, 7.479, 18.844], [-5.878, 4.878, 18.837], [-3.422, 5.594, 19.128], [-4.228, 8.218, 19.14], [1.437, 5.601, 19.161], [-2.609, 2.988, 19.137], [-0.272, 6.532, 19.924], [-4.324, 3.89, 19.906], [-5.129, 6.523, 19.909], [0.536, 3.916, 19.909], [-1.886, 6.052, 20.454], [-2.7, 8.64, 20.463], [-0.271, 0.823, 20.464], [-1.079, 3.445, 20.464], [-1.986, 1.768, 21.294], [-2.787, 4.342, 21.28], [-3.61, 6.97, 21.289], [2.083, 4.349, 21.312]]}}], "notes_on_the_results": {"notes": ["at electron barriers under 0.37 eV the Fermi level is inside r²SCAN's own conduction band, whose electrons may hold the barrier up", "the search could add or remove atoms at the chemical potentials given, as if from a reservoir, and the interface energy includes what that gained; had the two crystals been their only source, with pure elements left over, the same cells would give 0.97 J/m², or less if those elements reacted in turn"]}, "run_times": ["structure search with the learned potential PET-MAD, 5 runs (118 to 249 atoms): 521 to 1,293 s each on 16 vCPUs (AMD EPYC, Intel Xeon).", "r²SCAN relaxation in our DFT code, 2 runs (179 to 216 atoms): 173 to 206 s each on 16 vCPUs (AMD EPYC, Intel Xeon).", "r²SCAN single point in our DFT code (216 atoms): 1,241 s on 16 vCPUs (AMD EPYC).", "r²SCAN single point in our DFT code (179 atoms): 404 s on 16 vCPUs (Intel Xeon)."]}